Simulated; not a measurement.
{"formula": "Au2InGa2", "space_group": "P6_3/mmc", "property": "surface energy and work function", "of": {"face": "(0 0 0 1)", "termination": "Ga, with Au at 0.98 Å beneath it as cut"}, "method": {"name": "r²SCAN on a slab", "program": "dft", "known_error": "In our r²SCAN tests, work functions were 0.2 eV too low on average and up to 0.7 (37 faces of 16 crystals), and five elements' mean surface energies within 21% of measurement; compounds' are untested."}, "notes": ["The surface stress is rough: in our test on one face of a metal, it went from 0.8 to 1.9 N/m with the mesh and the thickness.", "The cut breaks 19.4 Ga–Ga (2.94 Å) and 12.9 Au–Ga (2.62 Å) bonds per nm², for the two new faces together.", "The slab is bare and stoichiometric. A learned potential (PET-OMat) chose its cut and starting positions, from which r²SCAN relaxed it. A reconstruction may have been missed, and no other thickness was tried.", "The values leave out spin–orbit coupling."], "caution": "Some of these results are doubtful; see the notes after them.", "structure": {"cell": {"a": 4.224, "c": 13.046}, "sites": [["Au", "4f", "1/3", "2/3", 0.138], ["In", "2b", 0, 0, 0.25], ["Ga", "4f", "1/3", "2/3", 0.5626]], "relaxed_in": "r²SCAN", "starting_structure": "a calculated one from the Materials Project", "slab": {"atoms": 10, "thickness_A": 13.0, "surface_cell": {"a": 4.22, "b": 4.22, "gamma": 120.0}}}, "values": {"surface_energy_J_per_m2": 0.8, "work_function_eV": 4.11, "tensile_surface_stress_averaged_over_directions_N_per_m": -1.0, "outer_atoms_move_out_from_slab_middle_A": {"Ga": -0.27}}, "ground_state": {"method": "r²SCAN", "program": "dft", "energy_above_hull_meV_per_atom": 0, "magnetic_order": "none"}, "notes_on_the_results": {"notes": ["The final run, on a finer mesh than the relaxation's, leaves forces of up to 0.09 eV/Å, so the moves are rough."]}, "run_times": {"this_property": ["The learned potential PET-OMat, first guess at the structure, which DFT may not use (10 atoms): 15 s on 4 vCPUs (AMD EPYC).", "The learned potential PET-OMat, screening and relaxations of candidate slabs, 3 runs (at most 112 atoms): from 26 s (1 face) to 4.3 min (15 faces) on 16 vCPUs (Intel Xeon), summing to 6.5 min.", "r²SCAN relaxation in a fixed cell, 5 runs (cell with vacuum): from 8 s (10 atoms, 81 k-points, 5 steps) to 2.4 min (30 atoms, 27 k-points, 5 steps) on 16 vCPUs (AMD EPYC), summing to 6.9 min.", "r²SCAN single point, 4 runs (10 atoms): from 23 s (169 k-points, cell with vacuum) to 3.2 min (1,170 k-points) on 4 vCPUs (AMD EPYC), summing to 7.2 min.", "r²SCAN single point, 5 runs: from 49 s (30 atoms, 65 k-points, cell with vacuum) to 2.3 min (60 atoms, 28 k-points, cell with vacuum) on 16 vCPUs (AMD EPYC), summing to 7.3 min.", "Together these used 6.0 vCPU-hours.", "These runs were for 5 cuts of its faces together."]}}